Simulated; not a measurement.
{"formula": "ZrO2", "space_group": "P2_1/c", "property": "a dopant's or impurity's charge states, levels and formation energy", "of": {"defect": "interstitial K"}, "series": ["Guests between the atoms in ZrO2 (P2_1/c)", "K between the atoms in different crystals"], "results": {"r²SCAN": {"method": {"name": "r²SCAN supercell at one k-point, searched from several starting structures in PBEsol, with more supplied afterwards, corrected for its size, and set against HSE06's band edges, with the energies of the states that are stable or nearly so from a larger supercell of 144 atoms", "program": "VASP 6.6.1 for the supercells and the alignment of the band edges, and our DFT code for the host's permittivities, gap in HSE06 and competing phases, with our own scripts for the search, the relaxations and the size correction", "known_error": "As it's run here, against 10 measured levels of interstitials (all in Si or Ge), this method was 0.08 eV off on average, or 7% of the gap (18% at worst), where guessing mid-gap is 27% off. Any that it didn't find in the gap (2) count as at its edge. That passed our mark. The tests of the method as it's run here weren't blind: the calculation, and our rules for which values count, were refined after results on those cases had been seen, though nothing was fitted to them. Formation energies were checked only for 8 interstitial 3d metals in Si, and were 0.43 eV (16%) from measured ones on average, and mostly too low.", "formation_energies": "They are VASP's, all shifted by under 0.01 eV, which is our DFT code's difference from it on single points at a charge of +1, each with its own elements. That is because VASP's PAW files here are lighter."}, "values": {"host_band_gap_in_HSE06_eV": 5.21, "stable_charges": [1, 0], "further_charges_may_be_stable": true, "transition_levels": [{"charges": "+1/0", "rests_on": "the carrier's orbital in the distorted cell without it, which avoids self-interaction", "above_valence_band_eV": 4.5, "below_conduction_band_eV": 0.7, "kind": "electron localised at the defect"}], "formation_energy_with_fermi_level_at_valence_band_top_eV": {"+1": 1.1, "0": 5.6}, "formation_energy_with_fermi_level_in_mid_gap_eV": 3.7, "growth_for_these_energies": {"favours_the_defect": "most", "chemical_potentials_from_elements_at_0_K_eV": {"K": -0.01}, "in_equilibrium_with": ["solid ZrO (structure by analogy)", "solid K₄Zr₅O₁₂ from the Materials Project"]}, "unpaired_electrons": {"+1": 0, "0": 1}, "capture_of_a_carrier": {"charge_before": 0, "captures": "hole", "zero_phonon_line_eV": 4.5, "relaxation_energy_eV": 0.58, "mean_phonon_energy_meV": 71, "huang_rhys_factor": 8.2, "classical_barrier_to_nonradiative_capture_eV": 6.61, "emission_peak_if_radiative_eV": 3.92, "emission_width_at_300_K_eV": 0.51}}, "bader_charges": {"method": "Bader's partition of r²SCAN's density in our DFT code, on VASP's structures and spins, in units of e. They are usually much smaller than formal charges.", "by_the_cell's_charge": {"+1": {"guest": 0.7, "nearest_neighbours": [{"element": "Zr", "count": 1, "mean_charge": 2.65, "in_the_perfect_crystal": 2.69}, {"element": "O", "count": 7, "mean_charge": -1.35, "in_the_perfect_crystal": -1.34}]}, "−1": {"guest": 0.74, "nearest_neighbours": [{"element": "Zr", "count": 1, "mean_charge": 2.07, "in_the_perfect_crystal": 2.69}, {"element": "O", "count": 7, "mean_charge": -1.33, "in_the_perfect_crystal": -1.35}]}}}, "second_code": {"method": "Our DFT code repeated the stable states in r²SCAN as single points on VASP's structures and spins, with its own PAW files and its own energies of the elements. It then searched each for a lower electronic state, with the spin free and the atoms held. The structures, the band edges, any change in a larger supercell and any hydrogen-like estimate are taken from the first calculation, so those aren't checked. For a localised carrier only the closed shell at its structure was repeated, since its energy is taken from that.", "levels_above_valence_band": {"(+1/0)": {"VASP_eV": 4.5, "dft_eV": 4.51, "difference_as_percent_of_the_gap": 0.1}}, "formation_energy_from_the_elements_in_mid_gap": {"VASP_eV": 3.69, "dft_eV": 3.69, "difference_as_percent": 0.0}, "search_by_charge": {"+1": "It found no state more than 0.05 eV lower.", "−1": "It found no state more than 0.05 eV lower."}}}, "HSE06": {"method": {"name": "HSE06 supercell at one k-point, with the atoms relaxed from where r²SCAN left them after a search in PBEsol, and from the structures that were supplied afterwards, and corrected for its size, with r²SCAN's changes of energy in a larger supercell of 144 atoms", "program": "Our DFT code, after the semilocal runs in VASP 6.6.1, with our own scripts for the search, the relaxations and the size correction", "known_error": "As it's run here, against 9 measured levels of interstitials (all in Si or Ge), this method was 0.13 eV off on average, or 12% of the gap (28% at worst), where guessing mid-gap is 26% off. Any that it didn't find in the gap (2) count as at its edge. That missed our pass mark, since it lacked over a fifth of the levels. It gave no value for 1 more. The tests of the method as it's run here weren't blind: the calculation, and our rules for which values count, were refined after results on those cases had been seen, though nothing was fitted to them."}, "values": {"host_band_gap_eV": 5.29, "stable_charges": null, "transition_levels": null}}, "DD-RSH-CAM": {"method": {"name": "DD-RSH-CAM supercell at one k-point, with the atoms relaxed from where r²SCAN left them after a search in PBEsol, and from the structures that were supplied afterwards, and corrected for its size, with r²SCAN's changes of energy in a larger supercell of 144 atoms", "program": "Our DFT code, after the semilocal runs in VASP 6.6.1, with our own scripts for the search, the relaxations and the size correction", "known_error": "As it's run here, against 9 measured levels of interstitials (all in Si or Ge), this method was 0.23 eV off on average, or 20% of the gap (54% at worst), and mostly too high, where guessing mid-gap is 26% off. Any that it didn't find in the gap (2) count as at its edge. That missed our pass mark, since it lacked over a fifth of the levels. It gave no value for 1 more. The tests of the method as it's run here weren't blind: the calculation, and our rules for which values count, were refined after results on those cases had been seen, though nothing was fitted to them."}, "values": {"host_band_gap_eV": 6.33, "stable_charges": null, "transition_levels": null}}}, "agreement": "This defect has settled charges or levels only in r²SCAN, so no other functional confirms them.", "formation_energy_from_the_elements_in_mid_gap": {"about": "The guest comes from its element at 0 K, and any atom that it replaces returns to its own, so no compound limits their chemical potentials. The Fermi level is in the middle of HSE06's gap, and each method has its own lowest charge there. The elements have r²SCAN's structures and magnetic orders in each method, but for weak moments and moves worth under 0.05 eV, and any change that r²SCAN found in a larger supercell is added in each. Unless it's noted otherwise, the r²SCAN and rev-vdW-DF2 values are VASP's, shifted by our DFT code's difference from it on single points in r²SCAN. The HSE06 value comes from the same code and supercells as its levels, with no dispersion forces. The rev-vdW-DF2 value comes from single points in VASP on r²SCAN's structures and spins, at each charge within 0.5 eV of the lowest in r²SCAN. HSE06's and rev-vdW-DF2's formation energies haven't been checked against measurements.", "r²SCAN": {"program": "VASP, shifted towards our DFT code", "charge": 1, "energy_eV": 3.69}, "HSE06": {"no_value": "It isn't settled in this method."}, "rev-vdW-DF2": {"program": "VASP, shifted towards our DFT code", "charge": 1, "energy_eV": 3.56}, "agreement": {"on_the_sign": "they agree", "spread_eV": 0.13, "spread_as_percent_of_the_mean_size": 4}}, "explaining_quantities": {"about": "These are for the first supercell, and the charges that came out stable, except those whose energy is only an estimate. Each functional relaxes from the last one's structure, and stops once it's predicted to gain under 8 meV more (16 in r²SCAN, after its first step), so distances may be a few hundredths of an Å off its own minimum, or still the last one's. One k-point can split bonds that should be equal, by as much as 6% for a soft centre in a narrow gap, and so a splitting of that size doesn't show a real distortion. A guest's move off its site may be false too. Orbitals are Kohn–Sham ones at the supercell's one k-point, which misses the band edges, and count from that functional's own valence-band top with no correction for the cell's charge, so they aren't transition levels. The nearest atoms needn't all be bonded.", "host_band_edges_on_r²SCAN's_structure_with_the_mean_potentials_aligned": {"r²SCAN": {"valence_band_top_eV": 0.0, "conduction_band_bottom_eV": 4.15}, "HSE06": {"valence_band_top_eV": -0.7, "conduction_band_bottom_eV": 4.51}}, "host_static_permittivity_in_r²SCAN_principal_values": [16.5, 21.0, 22.8], "r²SCAN": {"moments_and_shares": "within VASP's atomic spheres", "by_charge": {"+1": {"no_atom_moved_in_this_functional": true, "nearest_atoms_Å": {"O": [2.23, 2.25, 2.31, 2.39, 2.4, 2.69, 2.7], "Zr": [2.51, 2.74]}, "largest_move_of_a_host_atom_Å": 0.42, "the_cell's_moment_μB": 0, "highest_filled_orbital": {"eV": -0.07, "percent_on_the_guest": 1}, "lowest_empty_orbital": {"eV": 4.09, "percent_on_the_guest": 12}}, "0": {"nearest_atoms_Å": {"O": [2.26, 2.27, 2.35, 2.39, 2.41, 2.73, 2.73], "Zr": [2.55, 2.67]}, "largest_move_of_a_host_atom_Å": 0.48, "percent_of_the_trapped_carrier_on_the_guest": 12}, "-1": {"is_settled": false, "nearest_atoms_Å": {"O": [2.29, 2.29, 2.32, 2.46, 2.48, 2.5, 2.54], "Zr": [2.53]}, "largest_move_of_a_host_atom_Å": 2.02, "the_cell's_moment_μB": 0, "highest_filled_orbital": {"eV": 3.5, "percent_on_the_guest": 2}, "lowest_empty_orbital": {"eV": 4.31, "percent_on_the_guest": 1}}}}, "HSE06": {"moments_and_shares": "Hirshfeld's and Voronoi's, in our DFT code", "by_charge": {"+1": {"is_settled": false, "nearest_atoms_Å": {"O": [2.23, 2.25, 2.32, 2.38, 2.41, 2.68, 2.7], "Zr": [2.53, 2.75]}, "largest_move_of_a_host_atom_Å": 0.41, "the_cell's_moment_μB": 0, "highest_filled_orbital": {"eV": -0.08, "percent_on_the_guest": 1}, "lowest_empty_orbital": {"eV": 5.27, "percent_on_the_guest": 7}}, "-1": {"is_settled": false, "nearest_atoms_Å": {"O": [2.29, 2.31, 2.32, 2.46, 2.49, 2.51, 2.56], "Zr": [2.54]}, "largest_move_of_a_host_atom_Å": 2.03, "the_cell's_moment_μB": 0, "highest_filled_orbital": {"eV": 3.96, "percent_on_the_guest": 1}, "lowest_empty_orbital": {"eV": 5.42, "percent_on_the_guest": 1}}}}, "DD-RSH-CAM": {"moments_and_shares": "Hirshfeld's and Voronoi's, in our DFT code", "by_charge": {"+1": {"is_settled": false, "nearest_atoms_Å": {"O": [2.23, 2.24, 2.31, 2.37, 2.43, 2.66, 2.67], "Zr": [2.52, 2.76]}, "largest_move_of_a_host_atom_Å": 0.35, "the_cell's_moment_μB": 0, "highest_filled_orbital": {"eV": -0.1, "percent_on_the_guest": 0}, "lowest_empty_orbital": {"eV": 6.27, "percent_on_the_guest": 7}}, "-1": {"is_settled": false, "nearest_atoms_Å": {"O": [2.28, 2.31, 2.32, 2.46, 2.49, 2.52, 2.57], "Zr": [2.53]}, "largest_move_of_a_host_atom_Å": 2.03, "the_cell's_moment_μB": 0, "highest_filled_orbital": {"eV": 4.39, "percent_on_the_guest": 1}, "lowest_empty_orbital": {"eV": 6.46, "percent_on_the_guest": 1}}}}}, "structure": {"host": {"relaxed_in": "r²SCAN", "relaxed_by": "our DFT code", "cell": {"a": 5.153, "b": 5.225, "c": 5.33, "beta": 99.41}, "sites": [["Zr", "4e", 0.2239, 0.0421, 0.2903], ["O", "4e", 0.0504, 0.7427, 0.5221], ["O", "4e", 0.4311, 0.167, 0.6554]], "starting_structure": "a measured one from the Crystallography Open Database"}, "defect_in_r²SCAN": {"supercell_vectors_Å": [[6.014, -5.225, -5.27], [6.014, 5.225, -5.27], [3.43, 0.0, 10.51]], "the_16_nearest_atoms_from_the_guest_by_charge_Å": {"+1": [["O", -0.67, -1.29, 1.69], ["O", -1.22, 1.79, 0.61], ["O", 1.93, 1.14, -0.57], ["O", 0.06, -2.0, -1.31], ["O", -0.55, 0.75, -2.21], ["Zr", 1.3, -0.39, -2.12], ["O", 2.28, -1.41, -0.28], ["O", 1.31, 1.16, 2.07], ["Zr", -2.39, 0.06, 1.33], ["Zr", 0.75, -2.66, 0.77], ["Zr", 0.7, 2.78, 0.79], ["O", -2.84, -1.39, -0.22], ["Zr", 3.01, 0.08, 1.13], ["Zr", -1.81, 2.28, -1.45], ["O", 1.83, -1.5, 2.35], ["Zr", 0.27, -0.41, 3.4]], "0": [["O", -0.57, -1.36, 1.71], ["O", -1.15, 1.87, 0.56], ["O", 1.96, 1.17, -0.57], ["O", 0.11, -1.99, -1.32], ["O", -0.48, 0.76, -2.23], ["Zr", 1.36, -0.37, -2.12], ["Zr", -2.32, 0.07, 1.31], ["O", 1.36, 1.16, 2.06], ["O", 2.33, -1.39, -0.29], ["Zr", 0.8, -2.64, 0.75], ["Zr", 0.75, 2.79, 0.75], ["O", -2.77, -1.4, -0.26], ["Zr", -1.73, 2.3, -1.47], ["Zr", 3.05, 0.09, 1.12], ["O", 1.93, -1.49, 2.35], ["Zr", 0.33, -0.42, 3.38]], "-1, not settled": [["O", -1.6, -1.38, 0.86], ["O", -1.06, 1.77, 0.99], ["O", 1.12, -0.71, 1.9], ["O", 2.25, 0.95, -0.27], ["O", -0.34, 1.63, -1.84], ["O", -0.69, -1.01, -2.18], ["Zr", 1.35, 0.33, -2.11], ["O", 1.62, -1.55, -1.18], ["Zr", -2.38, 0.39, 1.87], ["Zr", -0.14, -2.22, 2.3], ["O", -3.07, 1.01, -0.17], ["Zr", -1.88, -2.62, -0.78], ["Zr", -1.9, 2.62, -0.79], ["Zr", 2.79, 0.36, 1.8], ["O", 1.67, 1.99, 2.42], ["O", -0.59, -3.65, 0.77]]}}}, "notes": {"on all the methods": ["Charges from +1 to −1 were calculated, in a supercell of 72 atoms whose images lie 9.6 Å apart. There, at one mean-value k-point, away from Γ, VASP relaxed 24 defect structures with PBEsol, and then, with r²SCAN, the best at each charge that the defect held. A relaxation stops, often at its first step in the second functional, once it is predicted to gain under 4 meV more in the first or 8 meV in the second (16 after its first step), and that gain is counted. One that runs out of steps may have up to 50 meV left. The size correction (after Kumagai and Oba) uses a static permittivity of 17 to 23 by axis. Of the structures in PBEsol, 8 began from random places, at charges of +1 and 0. Where PBEsol left other forms near the best there, the lowest few were relaxed in r²SCAN too. That stage found no clearly lower state that is counted. After all that, one more structure was supplied, since other runs of ours suggested a lower state or a further stable charge. At −1 there was one that we had reached by relaxations, at this charge or others, from a structure that our searches by DFT had found for another guest in this crystal. That one was relaxed in r²SCAN in the first supercell and, if it was sound there, in the larger one, which decides. That lowered r²SCAN's own state by 0.77 eV at −1. Each form that we had reached so was also tried in PBEsol at any nearby charge where it seemed promising, and only the best were supplied.", "At a charge of −1 the defect has more electrons than its kind usually holds. The extra electrons may be trapped on the host's atoms beside it, and no run shows whether they would be lower if trapped far away.", "But for what was supplied, only its likeliest places and some random ones were calculated, so a lower one may have been missed.", "A guest that takes a host atom's site, and leaves that atom between the others, can count as this defect too, but the search often misses such forms. The values aren't compared with those of the two as separate defects, which may cost less.", "At a charge of −1 it has in effect taken one Zr's site in the first supercell, so the atom without a site is the host's.", "Only the nearest neighbours are listed, so longer bonds may be left out.", "Every value leaves out spin–orbit coupling, which in r²SCAN hardly changes the host's gap.", "The host was relaxed with its symmetry kept. On a coarser k-mesh that both codes took, VASP's gap with the supercell's PAW files differs from our DFT code's in HSE06 by +0.003 eV (+0.1%), and in DD-RSH-CAM by +0.014 eV (+0.2%).", "DD-RSH-CAM's share of exact exchange comes from the electronic permittivity in r²SCAN, and wasn't made self-consistent. Fitted to the screening in the random-phase approximation on r²SCAN's bands, its inverse range is 1.47 Å⁻¹.", "The search can still miss a lower structure. In 91 settled defects of a random sample, twelve further random starting structures at each charge that they held lowered the least energy at some Fermi level by over 0.1 eV in 11, in r²SCAN's first supercell. The median of those falls was 0.4 eV (17% of the gap), and the largest 1.9 eV. Counting unstable charges too, 27 of 424 states fell by over 0.1 eV. This record's values include no such further random structures.", "To scale any error here, 0.1 eV is 1.9% of this crystal's gap in HSE06. The tests and other runs of ours that the methods' notes cite mostly used earlier builds of the programs."], "on r²SCAN": ["Aligned by the mean electrostatic potential, HSE06's valence-band top lies 0.70 eV below r²SCAN's, and its conduction-band bottom 0.36 eV above r²SCAN's, whose gap is 4.15 eV with the supercell's settings. Unless it is said below, a deep level stays put while those edges move, so its depth changes by that edge's shift.", "With r²SCAN, VASP also relaxed the states that are stable or nearly so in a larger supercell, of 144 atoms whose images lie 12.5 Å apart, and corrected them likewise. That changed their energies by 0.00 eV at +1, 0.00 eV at 0, +0.02 eV at 0 with the electron trapped and −0.07 eV at −1. The results include those changes, while the structures and the relaxation that follows a capture are the first cell's. Any other charge takes the change of the nearest one that was repeated without a trapped carrier. Counting from the valence-band top, the first cell alone gave (+1/0) at 4.48 eV; (0/−1) unsettled at 5.17 eV.", "At the level (+1/0) the electron is localised on a single Zr (one with 7 O neighbours). Its energy is taken from the orbital that it fills, in the distorted cell with that orbital empty, since r²SCAN would spread it out, and moves with the conduction-band bottom from r²SCAN to HSE06.", "At a charge of +1, it has 7 O at 2.23 to 2.70 Å and 1 Zr at 2.51 Å. At a charge of −1, it has 7 O at 2.29 to 2.54 Å and 1 Zr at 2.53 Å, and one Zr atom has moved 2.0 Å away from it. At a charge of 0 the defect has the localised electron. 49% of its orbital is on one Zr, with 12% on one K and 8% on another Zr, up to 5.1 Å away. The first Zr's 7 bonds to O, of 2.06 to 2.28 Å, lengthen by between 0.00 and 0.08 Å.", "From its element at 0 K, whatever else that would form, it costs 0.01 eV less.", "At a charge of 0 the defect can capture a hole from the valence-band top, which frees 4.50 eV. The atoms then move, by 1.1 amu^½ Å in mass-weighted distance, and give 0.58 eV to phonons, so the emission peaks at 3.92 eV. Of that relaxation, 0.31 eV is the correction for the cell's size, mostly for the ions' polarisation beyond it. The motion and its forces are only those within the cell. By the forces that set off that motion, the phonons' mean energy is 71 meV, and so the Huang–Rhys factor is 8.2. That makes the band 0.48 eV wide at half its height in the cold, and 0.51 eV at 300 K. The two states' parabolas cross 6.6 eV up, which is the classical barrier to capture without light. Any error in HSE06's gap passes into these energies. Stiff modes rule the phonons' mean energy, so the Huang–Rhys factor is a lower bound. The hole is taken from its band's edge, though by this method it first traps itself in this crystal, by 0.38 eV, which would lower the zero-phonon line by as much. In our tests of an earlier version of this method in GaN, emission peaks were 0.15 to 0.9 eV too low, or 4 to 26% of its gap.", "A charge more negative than 0 would be unusual for this defect, and isn't counted. Whether a charge more negative than 0 is stable isn't known, since that turns on an energy that this method can't give.", "These numbers aren't settled, and are only for information. With the Fermi level at the valence-band top, the formation energy came out at 10.68 eV at a charge of −1. Counted from the valence-band top, the runs put the level (0/−1) at 5.08 eV.", "O₂ is taken as no richer than at 1000 K and 1 bar, and all else is at 0 K.", "HSE06 often makes so wide a gap too narrow, by a few tenths of an eV or, in the widest, by over 2 eV, so levels may lie further from one edge or both than is given, and one just inside the true gap may be missed. The edges' error also passes into the formation energies of charged states, and of those with a shallow or localised carrier.", "The chemical potentials rest on energies at 0 K in r²SCAN, by our DFT code, of the elements, the host and any competing phases, each relaxed within its symmetry and searched for lower magnetic states in small cells. Those phases were picked from lists of known and predicted crystals by earlier calculations and learned potentials' estimates, so one may have been missed. Unmeasured cells that seem to be only the host with a little of the guest weren't counted.", "Between the charges +1 and −1 this K's Bader charge changes by only 0.04 e, so the carriers that make that difference probably lie mostly on the host's atoms."], "on HSE06": ["Our DFT code then relaxed the perfect cell and five of the defect's structures in HSE06, on the same lattice. The perfect cell's atoms moved by up to 0.01 Å, which gained 0.04 eV, and the defect's structures were given the same moves beforehand. The valence-band top and the gap of 5.29 eV are HSE06's by our DFT code for the crystal's own cell, whose atoms were relaxed likewise, but on a k-mesh and with its symmetry kept. That widened the gap by 0.08 eV.", "The study in r²SCAN has these doubts. A charge more negative than 0 would be unusual for this defect, and isn't counted. Whether a charge more negative than 0 is stable isn't known, since that turns on an energy that this method can't give. The hybrid started only from what was supplied, and from that study's structures, so a level beside a charge of −1 isn't settled here either.", "At each structure's end our DFT code searched for a lower electronic state, with the net spin free. The atoms were held in that search, so it can miss a state that is lower only once they have moved. For the states that count it found none more than 0.03 eV lower.", "Last, this hybrid relaxed the defect straight from each supplied structure. At −1 that gave the state that counts, whose gain on relaxing is from there.", "With r²SCAN, VASP also relaxed the states that are stable or nearly so in a larger supercell, of 144 atoms whose images lie 12.5 Å apart, and corrected them likewise. That changed their energies by 0.00 eV at +1, +0.02 eV at 0 and −0.07 eV at −1. HSE06 wasn't run in that cell, and its energies at those charges are given the same changes. Any other charge takes the change of the nearest one that was repeated without a trapped carrier. Where its own electron is spread and not trapped, that state takes the change of the one without it.", "As the Fermi level rises through the gap, the defect's charge seems to go from +1 to −1. (+1/−1) isn't settled, and came out 4.81 eV above the valence-band top and 0.47 eV below the conduction-band bottom. It takes more than one electron at once, but there the charge 0 lies 0.03 eV higher, so near that a negative U isn't shown.", "Counting from the valence-band top, the study from r²SCAN's energies, in HSE06's gap of 5.21 eV on r²SCAN's structure, has (+1/0) at 4.50 eV; (0/−1) unsettled at 5.08 eV. That study's energy at a charge of 0 isn't plain r²SCAN's, whose self-interaction tends to spread a carrier. The trapped electron's energy is taken from its orbital, as calculated in the same structure without that carrier. Not all of that study's levels are settled.", "At a charge of +1, it has 7 O at 2.23 to 2.70 Å and 1 Zr at 2.53 Å. At a charge of −1, it has 7 O at 2.29 to 2.56 Å and 1 Zr at 2.54 Å, and one Zr atom has moved 2.0 Å away from it.", "The defect's own relaxation in HSE06 gained 0.01 eV at +1, 0.04 eV at 0 and 0.02 eV at −1. With self-interaction taken out, the study in r²SCAN traps an electron 0.70 eV from the conduction-band bottom, at a charge of 0. Methods can differ by half an eV or more on such a carrier, even on one structure.", "The following capture's numbers are only for information, and aren't settled, since one of its two states isn't counted as stable. At a charge of −1 the defect can capture a hole from the valence-band top, which frees 4.79 eV. The atoms then rearrange, by 26.6 amu^½ Å in mass-weighted distance, and give 0.85 eV to phonons, so the emission peaks at 3.93 eV. Of that relaxation, 0.26 eV is the correction for the cell's size, mostly for the ions' polarisation beyond it. The motion and its forces are only those within the cell. An atom moves by 1.5 Å or more, even to the nearest copy of the final structure. Any error in HSE06's gap passes into these energies. So this capture's relaxation may include a step from one well to another, which one pair of parabolas doesn't describe, and no phonon energy, Huang–Rhys factor, barrier or width is given. This capture is at the level (0/−1), 4.79 eV above the valence-band top and 0.50 eV below the conduction-band bottom. That isn't among the levels above, since the state at a charge of 0 misses being stable by 0.03 eV where it comes nearest. In that state, with one unpaired electron and 47% of the atoms' spin on one Zr, it has 7 O at 2.25 to 2.71 Å and 2 Zr at 2.54 to 2.68 Å. The guest has a host atom's site at a charge of −1 but not at 0, so the zero-phonon line and any relaxation energy include that rearrangement, which a capture may not bring about.", "HSE06 often makes so wide a gap too narrow, by a few tenths of an eV or, in the widest, by over 2 eV, so levels may lie further from one edge or both than is given, and one just inside the true gap may be missed."], "on DD-RSH-CAM": ["Our DFT code then relaxed the perfect cell and five of the defect's structures in DD-RSH-CAM, on the same lattice. The perfect cell's atoms moved by up to 0.06 Å, which gained 0.17 eV, and the defect's structures were given the same moves beforehand. The valence-band top and the gap of 6.33 eV are DD-RSH-CAM's by our DFT code for the crystal's own cell, whose atoms were relaxed likewise, but on a k-mesh and with its symmetry kept. That widened the gap by 0.17 eV. DD-RSH-CAM's share of exact exchange falls from 100% at short range to 21% at long range, which is the inverse of the crystal's electronic permittivity, and is half way between at 0.3 Å. Where a band edge is made of d levels whose shell isn't full, DD-RSH-CAM's gap can be far too wide: by 1 to 3 eV in the monoxides from MnO to NiO (Liu et al., 2020, J. Phys.: Condens. Matter 32, 015502). In our tests it is 0.7 eV too wide in TiO₂, whose shell is empty, and in LiCoO₂, whose cobalt has no moment, it is 6.5 eV where HSE06 gives 4.2.", "The study in r²SCAN has these doubts. A charge more negative than 0 would be unusual for this defect, and isn't counted. Whether a charge more negative than 0 is stable isn't known, since that turns on an energy that this method can't give. The hybrid started only from what was supplied, and from that study's structures, so a level beside a charge of −1 isn't settled here either.", "At each structure's end our DFT code searched for a lower electronic state, with the net spin free. The atoms were held in that search, so it can miss a state that is lower only once they have moved. For the states that count it found none more than 0.03 eV lower.", "Last, this hybrid relaxed the defect straight from each supplied structure. At −1 that gave the state that counts, whose gain on relaxing is from there.", "With r²SCAN, VASP also relaxed the states that are stable or nearly so in a larger supercell, of 144 atoms whose images lie 12.5 Å apart, and corrected them likewise. That changed their energies by 0.00 eV at +1, +0.02 eV at 0 and −0.07 eV at −1. DD-RSH-CAM wasn't run in that cell, and its energies at those charges are given the same changes. Any other charge takes the change of the nearest one that was repeated without a trapped carrier. Where its own electron is spread and not trapped, that state takes the change of the one without it.", "As the Fermi level rises through the gap, the defect's charge seems to go from +1 to −1. (+1/−1) isn't settled, and came out 5.46 eV above the valence-band top and 0.87 eV below the conduction-band bottom. It takes more than one electron at once, but there the charge 0 lies 0.07 eV higher, so near that a negative U isn't shown.", "Counting from the valence-band top, the study from r²SCAN's energies, in HSE06's gap of 5.2 eV, has (+1/0) at 4.50 eV; (0/−1) unsettled at 5.08 eV. That puts (+1/0) 0.70 eV below HSE06's conduction-band bottom. That study's energy at a charge of 0 isn't plain r²SCAN's, whose self-interaction tends to spread a carrier. The trapped electron's energy is taken from its orbital, as calculated in the same structure without that carrier. Not all of that study's levels are settled.", "At a charge of +1, it has 7 O at 2.23 to 2.67 Å and 1 Zr at 2.52 Å. At a charge of −1, it has 7 O at 2.28 to 2.57 Å and 1 Zr at 2.53 Å, and one Zr atom has moved 2.0 Å away from it.", "The defect's own relaxation in DD-RSH-CAM gained 0.06 eV at +1, 0.08 eV at 0 and 0.11 eV at −1. With self-interaction taken out, the study in r²SCAN traps an electron 0.70 eV from the conduction-band bottom, at a charge of 0. Methods can differ by half an eV or more on such a carrier, even on one structure.", "The following capture's numbers are only for information, and aren't settled, since one of its two states isn't counted as stable. At a charge of −1 the defect can capture a hole from the valence-band top, which frees 5.39 eV. The atoms then rearrange, by 26.7 amu^½ Å in mass-weighted distance, and give 0.73 eV to phonons, so the emission peaks at 4.66 eV. Of that relaxation, 0.26 eV is the correction for the cell's size, mostly for the ions' polarisation beyond it. The motion and its forces are only those within the cell. An atom moves by 1.5 Å or more, even to the nearest copy of the final structure. Any error in DD-RSH-CAM's gap passes into these energies. So this capture's relaxation may include a step from one well to another, which one pair of parabolas doesn't describe, and no phonon energy, Huang–Rhys factor, barrier or width is given. This capture is at the level (0/−1), 5.39 eV above the valence-band top and 0.94 eV below the conduction-band bottom. That isn't among the levels above, since the state at a charge of 0 misses being stable by 0.07 eV where it comes nearest. In that state, with one unpaired electron and 54% of the atoms' spin on one Zr, it has 7 O at 2.25 to 2.70 Å and 2 Zr at 2.55 to 2.68 Å. The guest has a host atom's site at a charge of −1 but not at 0, so the zero-phonon line and any relaxation energy include that rearrangement, which a capture may not bring about."]}, "run_times": ["HSE06 single point, with a search for lower states, in our DFT code (72 atoms): 295 s on 8 vCPUs (AMD EPYC).", "HSE06 relaxation, with a search for lower states, in our DFT code (72 atoms): 188 s on 8 vCPUs (AMD EPYC).", "HSE06 band edges of the host in our DFT code (12 atoms): 12 s on 16 vCPUs (AMD EPYC).", "HSE06 relaxation of the host's own cell in our DFT code (12 atoms): 41 s on 8 vCPUs (AMD EPYC).", "HSE06 band edges of the host in our DFT code (12 atoms): 31 s on 8 vCPUs (Intel Xeon).", "HSE06 relaxation, with a search for lower states, in our DFT code, 4 runs (73 atoms): 17 to 35 s each on one H200.", "DD-RSH-CAM single point, with a search for lower states, in our DFT code (72 atoms): 439 s on 8 vCPUs (AMD EPYC).", "DD-RSH-CAM relaxation, with a search for lower states, in our DFT code (72 atoms): 479 s on 8 vCPUs (AMD EPYC).", "DD-RSH-CAM band edges of the host in our DFT code (12 atoms): 20 s on 16 vCPUs (AMD EPYC).", "DD-RSH-CAM relaxation of the host's own cell in our DFT code (12 atoms): 230 s on 8 vCPUs (Intel Xeon).", "DD-RSH-CAM band edges of the host in our DFT code (12 atoms): 51 s on 8 vCPUs (AMD EPYC).", "DD-RSH-CAM relaxation, with a search for lower states, in our DFT code, 4 runs (73 atoms): 25 to 52 s each on one H200.", "HSE06 relaxation, with a search for lower states, in our DFT code, 2 runs (73 atoms): 23 s each on one H100.", "HSE06 single point, with a search for lower states, in our DFT code (73 atoms): 20 s on one H100.", "DD-RSH-CAM relaxation, with a search for lower states, in our DFT code, 2 runs (73 atoms): 38 to 39 s each on one H100.", "DD-RSH-CAM single point, with a search for lower states, in our DFT code (73 atoms): 26 s on one H100.", "HSE06 single point of a reference in our DFT code (1 atoms): 16 s on 8 vCPUs (AMD EPYC).", "r²SCAN single point, with a search for lower states, in our DFT code, 4 runs (72 to 73 atoms): 36 to 198 s each on 8 vCPUs (AMD EPYC, AMD EPYC 9755).", "r²SCAN single point of a reference in our DFT code (1 atoms): 4 s on 8 vCPUs (AMD EPYC)."]}